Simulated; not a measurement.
{"step": "SiH3N(CH3)2* → SiH2N(CH3)2* + H*", "face": "TiSi(210)", "about": "Part of a network of reactions for the thermal atomic layer deposition of TiSi on itself. The slab was cut from the crystal at rev-vdW-DF2's lattice (a = 6.520, b = 3.632, c = 4.994 Å), and is 8.2 Å thick, with its lowest 56% of atoms held and Si outermost. In rev-vdW-DF2 it had the lowest surface energy of 38 endings of 9 low-index faces that aren't polar, each in its smallest cell, at chemical potentials midway between those of the film's equilibria with its two neighbouring solids. In rev-vdW-DF2's tests of this slab with Cl, CO and an adatom, a finer k-mesh than the energies' moved an energy of adsorption by up to 0.005 eV (0.3%), a wider cell (where the site was the same) by 0.006 eV (0.4%), and more held layers by 0.03 eV (1.6%), where the percentages are of those energies' mean size.", "method": "Plane-wave PAW DFT in our DFT code. rev-vdW-DF2 made the structures and vibrations, from starts that learned potentials proposed, and r²SCAN+rVV10, optB88-vdW and RPBE are single points on those structures. optB88-vdW is close kin to rev-vdW-DF2, so their agreement shows little, and RPBE has no dispersion, so it binds large fragments too weakly. A star marks what is adsorbed. Each fragment is alone in its cell on a clean face, where a film that grows is crowded and rough. Energies are electronic, with no zero-point energy unless they say so. The slab is Ti32Si32, with its lowest 36 atoms held, in a cell of 0.97 nm² by 25 Å, with a dipole correction. Its k-mesh is 2×2 shifted for structures and 3×3 shifted for energies, which are extrapolated from a Gaussian smearing of 0.2 eV. Each energy had a search for lower electronic states. rev-vdW-DF2's also tested for a magnet, and the other methods have spin only where it found one. Wavenumbers are with the slab held still, so by the reduced mass the stretch of a bond to one of its atoms is too low, by up to about half where that atom is much the lighter. Reactants and products are each at their lowest found, and apart, from runs that aren't among those timed here. For a metal complex that any cycle doses, a whole silane, H2, O2, O3 and N2O, that is only among the forms in which it lands from the gas. Free molecules and solids were relaxed in rev-vdW-DF2 too, in cells and meshes of their own, and each method has one cutoff for them and the slab. Atoms count as bonded within 1.22 times the sum of their covalent radii plus 0.1 Å, and hollows of different stacking aren't told apart.", "search": "The learned potential PET-MAD began 18 scans and 40 guesses with the bonds half made, and refined the lowest, which it also tried at 24 other places. Another learned potential climbed from 32 copies of the lowest tops. DFT tried 3 of the lowest paths, and a lower one may exist. Moves between sites and conformers are taken to be faster than the step. One calculator jumped between all these structures, which is the likely cause of any warning on its trajectory's energy.", "known_errors": ["Against 15 barriers of small molecules on Ru, Rh, Ir and NiAl, derived from measurements (three are those of functionals that match molecular beams, one of them RPBE), the mean absolute error was 0.41 eV (46% of the mean size) in rev-vdW-DF2, 0.50 (55%) in r²SCAN+rVV10, 0.35 (39%) in optB88-vdW and 0.16 (18%) in RPBE. On average rev-vdW-DF2 put the 7 from the gas 0.56 eV (77%) too low, the 5 splittings on the surface 0.29 eV (31%) too low and the 3 recombinations 0.28 eV (22%) too high. In rev-vdW-DF2, 29 differences between them of over 0.2 eV (0.87 on average) were 58% off, and 86% had the right sign. So rev-vdW-DF2 missed our pass mark (0.2 eV and 25%, with differences under 50% off and 85% right in sign). RPBE met it. Trends between faces are barely tested. No measured case had a halogen, a precursor or a large ligand, or was on Mo or a silicide.", "A random 162 steps were searched again on PET-MAD alone, about three times as hard and from another seed. In rev-vdW-DF2 its top was over 0.1 eV lower (about 14% of a typical barrier) in 24, and that much higher in 11. Only 10 of the lower ones were converged saddles that lead to the products, and those were at most 0.5 eV lower.", "As a test of the program alone, VASP made r²SCAN+rVV10 single points on the same structures for 1099 steps of smaller fragments without spin. Its barriers differed from our DFT code's by a mean 0.004 eV (0.6% of their mean size), and by at most 0.03."], "outcome": "The top is a saddle that was converged on DFT's forces, with a negative curvature along its mode. DFT relaxations from its two sides gave the structures before and after it. Those could stop at 0.05 eV/Å, so either may be a shelf and no true minimum.", "top_above_the_reactants_eV": {"rev-vdW-DF2": 0.08, "r²SCAN+rVV10": 0.11, "optB88-vdW": 0.09, "RPBE": 0.08, "range": "0.03 eV, of values near zero (0.03 eV without RPBE)"}, "top_above_the_free_molecule_eV": {"rev-vdW-DF2": -1.57, "r²SCAN+rVV10": -1.61, "optB88-vdW": -1.51, "RPBE": -0.33, "range": "1.28 eV, 102% of their mean size (0.10 eV without RPBE)", "signs": "agree"}, "reaction_energy_eV": {"rev-vdW-DF2": -0.24, "r²SCAN+rVV10": -0.27, "optB88-vdW": -0.2, "RPBE": -0.18, "range": "0.09 eV, 40% of their mean size (0.07 eV without RPBE)", "signs": "agree"}, "rates": {"about": "By transition-state theory, at kT/h over the highest in free energy of the top and the two sides, with no tunnelling, diffusion or count of equivalent paths. Where two fragments meet, a constant is per site, and is to be multiplied by both coverages. The adsorbate's atoms vibrate harmonically on a rigid slab, with imaginary modes and those under 50 cm⁻¹ raised to that, which understates the entropy of what is loosely bound.", "°C": [200, 300, 400], "forward": {"rev-vdW-DF2_zero_point_change_to_the_top_eV": -0.08, "rev-vdW-DF2_prefactor_over_the_top_at_300_°C_per_s": "1.1e+13", "log10_rate_constant_per_s": {"rev-vdW-DF2": [13.0, 13.1, 13.1], "r²SCAN+rVV10": [12.7, 12.8, 12.9], "optB88-vdW": [12.9, 13.0, 13.1], "RPBE": [13.0, 13.0, 13.1], "range": [0.3, 0.3, 0.2], "range_without_RPBE": [0.3, 0.3, 0.2]}}, "backward": {"rev-vdW-DF2_zero_point_change_to_the_top_eV": -0.04, "rev-vdW-DF2_prefactor_over_the_top_at_300_°C_per_s": "1.4e+13", "log10_rate_constant_per_s": {"rev-vdW-DF2": [10.1, 10.7, 11.1], "r²SCAN+rVV10": [9.4, 10.1, 10.6], "optB88-vdW": [10.4, 11.0, 11.3], "RPBE": [10.7, 11.1, 11.5], "range": [1.3, 1.0, 0.9], "range_without_RPBE": [1.0, 0.9, 0.7]}}, "from_the_gas": {"about": "Of an ideal gas that is trapped at every collision, and then either leaves or takes this step, on 15 sites a nm².", "collisions_per_site_and_s_at_10_Pa": [9300.0, 8500.0, 7800.0], "log10_chance_per_collision": {"rev-vdW-DF2": [0.0, 0.0, 0.0], "r²SCAN+rVV10": [0.0, 0.0, 0.0], "optB88-vdW": [0.0, 0.0, 0.0], "RPBE": [-2.1, -2.6, -3.0], "range": [2.1, 2.6, 3.0], "range_without_RPBE": [0.0, 0.0, 0.0]}}}, "in_rev-vdW-DF2": {"apart": {"SiH3N(CH3)2*": "N to 1 Ti; Si to 1 Si and 2 Ti; H to 1 Ti", "SiH2N(CH3)2*": "N to 1 Ti; Si to 1 Si and 2 Ti; H to 1 Ti", "H*": "H to 1 Si and 2 Ti"}, "along_the_path": {"before": {"eV_against_the_top_on_the_structures_mesh": -0.07, "parting_Si10–H11_Å": 1.67, "bonded": "N to 1 Ti; Si to 1 Si and 2 Ti; H to 1 Ti"}, "top": {"eV_against_the_top_on_the_structures_mesh": 0.0, "parting_Si10–H11_Å": 2.01, "bonded": "N to 1 Ti; Si to 1 Si and 2 Ti; H to 1 Ti"}, "after": {"eV_against_the_top_on_the_structures_mesh": -0.08, "parting_Si10–H11_Å": 2.68, "bonded": "N to 1 Ti; Si to 2 Ti; H to 2 Ti"}}, "at_the_top": {"bonds_to_the_slab_Å": {"N5–Ti(s)": [2.19], "Si10–Ti(s)": [2.64, 2.86], "Si10–Si(s)": [2.82], "H11–Ti(s)": [1.83]}, "own_bonds_Å": {"C1–N5": 1.48, "N5–C6": 1.48, "N5–Si10": 1.89, "Si10–H12": 1.5, "Si10–H13": 1.51}, "bader_charge_e": -0.68, "bader_charges_e": {"C1": 0.29, "N5": -1.37, "C6": 0.29, "Si10": 1.78}, "work_function_eV": {"clean": 4.59, "with_it": 4.15}, "d_band_centre_of_the_bonded_atoms_when_clean_eV": 1.05, "largest_move_of_a_slab_atom_Å": 0.25, "wavenumbers_cm-1": "501i 83 104 111 182 204 229 252 291 316 358 430 457 524 525 752 819 888 896 1011 1078 1098 1133 1203 1385 1387 1411 1424 1430 1441 1447 2030 2073 2898 2904 2967 2968 3019 3026", "structure_Å": "C1 0.00 0.00 2.64; H2 -0.69 0.67 2.11; H3 0.09 0.34 3.68; H4 -0.42 -1.02 2.62; N5 1.33 -0.01 1.98; C6 2.22 -0.89 2.77; H7 3.24 -0.88 2.36; H8 2.26 -0.55 3.82; H9 1.84 -1.92 2.74; Si10 1.99 1.73 1.68; H11 2.81 3.33 0.77; H12 3.23 1.71 2.55; H13 0.96 2.52 2.44; Ti(s) 1.42 -0.36 -0.18; Ti(s) 2.08 2.66 -0.78; Si(s) 3.83 0.53 -0.08"}}, "run_times": ["a search for a fragment's poses with the learned potential PET-MAD (77 atoms): 619 s on 16 vCPUs (AMD EPYC).", "a search for a step's saddles with the learned potential PET-MAD (77 atoms): 638 s on 16 vCPUs (Intel Xeon).", "rev-vdW-DF2 search for a saddle and its ends in our DFT code, with the learned potential PET-MAD choosing the steps (77 atoms): 414 s on 16 vCPUs (AMD EPYC).", "rev-vdW-DF2 relaxation of a slab in our DFT code (64 atoms): 52 s on 16 vCPUs (Intel Xeon).", "rev-vdW-DF2 single point on a slab in our DFT code, with a search for lower electronic states, 3 runs (64 to 77 atoms): 60 to 227 s each on 16 vCPUs (AMD EPYC, Intel Xeon).", "r²SCAN+rVV10 single point on a slab in our DFT code, with a search for lower electronic states, 2 runs (64 to 77 atoms): 228 to 346 s each on 16 vCPUs (Intel Xeon).", "optB88-vdW single point on a slab in our DFT code, with a search for lower electronic states, 2 runs (64 to 77 atoms): 32 to 72 s each on 16 vCPUs (AMD EPYC, Intel Xeon).", "RPBE single point on a slab in our DFT code, with a search for lower electronic states, 2 runs (64 to 77 atoms): 32 to 94 s each on 16 vCPUs (Intel Xeon).", "searches for saddles and their ends with a learned potential, and not DFT (77 atoms): 18 s on one shared H100.", "rev-vdW-DF2 force constants of an adsorbate by finite differences in our DFT code, 3 runs (77 atoms): 191 to 719 s each on 16 vCPUs (AMD EPYC, Intel Xeon)."]}